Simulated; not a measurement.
{"formula": "Hf3AlN", "space_group": "Cmcm", "property": "vacancy", "of": {"defect": "Hf vacancy", "site": ["Hf", "8f", 0, 0.3714, 0.0421], "charge": 0}, "method": {"name": "r²SCAN supercell, relaxed in a fixed cell", "program": "dft", "known_error": "In 25 pure metals the vacancy's energy was 0.3 eV from the measured one on average and up to 1.1 eV off; no alloy or metallic compound was checked, and of magnetic compounds only two oxides, whose O vacancies were 0.3 and 0.9 eV too high."}, "notes": ["It is in a supercell of 60 atoms that repeats every 9.9 Å.", "Its cell was run without spin, so no moment was looked for.", "In the compound the chemical potential of Hf is at most its element's, and wherever it is lower, the vacancy costs less by as much.", "An element's sites are numbered in the order in which the structure lists them.", "The values leave out spin–orbit coupling."], "values": {"formation_energy_with_its_atom_put_in_its_element_eV": 3.44, "the_same_with_no_atom_moved_eV": 3.96, "element_as": "hcp Hf (space group P6_3/mmc)", "change_of_net_moment_muB": null}, "structure": {"cell": {"a": 3.308, "b": 11.345, "c": 8.856}, "sites": [["Hf", "4c", 0, 0.0434, 0.25], ["Hf", "8f", 0, 0.3714, 0.0421], ["Al", "4c", 0, 0.7468, 0.25], ["N", "4a", 0, 0, 0]], "relaxed_in": "r²SCAN", "starting_structure": "a calculated one from the Materials Project"}, "ground_state": {"method": "r²SCAN", "program": "dft", "energy_above_hull_meV_per_atom": 0, "magnetic_order": "none"}, "notes_on_the_results": {"notes": ["Of the sites that DFT relaxed, the cheapest is Hf2.", "Relaxing moves the nearest atoms: 2 N by 0.10 Å outwards.", "A learned potential (PET-OMat) gave DFT its first guesses, and found no other low minimum by pushing the atoms around this vacancy. Also relaxed: Hf1, 0.13 eV higher (its largest move is Al's 0.19 Å)."]}, "run_times": {"this_property": ["The learned potential PET-OMat, relaxations of a supercell with a vacancy (59 atoms, 2 defect positions): 40 s on 16 vCPUs (AMD EPYC).", "r²SCAN relaxation in a fixed cell, 3 runs (16 k-points): from 63 s (59 atoms, 5 steps) to 91 s (59 atoms, 6 steps) on 16 vCPUs (AMD EPYC), summing to 3.8 min.", "r²SCAN single point, 2 runs (10 atoms): 7 s (96 k-points) and 23 s (864 k-points) on 4 vCPUs (AMD EPYC 9R45).", "r²SCAN single point, 4 runs (59 atoms): from 41 s (16 k-points) to 4.3 min (144 k-points) on 16 vCPUs (AMD EPYC), summing to 9.5 min.", "Together these used 3.8 vCPU-hours.", "Its runs, timed or not, include those on the perfect crystal, but not any shared ones behind its element's energy."]}}